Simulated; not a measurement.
{"formula": "YNiRhGe2", "space_group": "I-4m2", "property": "electric field gradients and quadrupole couplings", "method": {"name": "r²SCAN", "program": "our DFT code", "known_error": "In our tests on 74 crystals, none a known magnet or with a U, 83 quadrupole couplings lay typically 10% from the measured ones, but small ones can be far off, and in four salts with nearly degenerate d orbitals Fe's Mössbauer splittings were mostly 1.6 to 3 times too large."}, "notes": ["The gradients are for atoms at rest. Vzz is the tensor's principal value of largest size. A coupling is the size of eQVzz/h, for the isotope's tabulated quadrupole moment Q (Stone, IAEA, INDC(NDS)-0833, 2021).", "The gradient at Ni is less sure than the known error says. In our repeats of gradients over 0.3 × 10²¹ V/m² that passed our other checks, our DFT code's and VASP's sizes differed by over a quarter at 17 of 48 sites of Ni and 12 of 44 of Ir, against 4% of all others.", "The gradients are those of the magnetic state, whose order, uneven filling of the orbitals or slight distortion can give a site a gradient or an asymmetry that the structure's symmetry forbids. Where it makes a site's atoms differ, the largest is given. An NQR line leaves out the hyperfine field of that order, which would split it."], "caution": "Some of these results are doubtful; see the notes after them.", "structure": {"cell": {"a": 4.05, "c": 10.209}, "sites": [["Y", "2a", 0, 0, 0], ["Ni", "2c", 0, 0.5, 0.25], ["Rh", "2d", 0, 0.5, 0.75], ["Ge", "4e", 0, 0, 0.3775]], "relaxed_in": "r²SCAN", "starting_structure": "a calculated one from the Open Quantum Materials Database"}, "values": {"sites": {"Y": {"Vzz_1e21_V_per_m2": -1.32, "asymmetry": 0.0}, "Ni": {"Vzz_1e21_V_per_m2": -1.96, "asymmetry": 0.0, "isotope": "61Ni", "quadrupole_coupling_size_MHz": 7.67, "highest_NQR_line_MHz": 3.84}, "Rh": {"Vzz_1e21_V_per_m2": -3.12, "asymmetry": 0.0}, "Ge": {"Vzz_1e21_V_per_m2": 5.73, "asymmetry": 0.61, "Vzz_axis": "along c (towards a neighbouring Ge)", "isotope": "73Ge", "quadrupole_coupling_size_MHz": 27.2, "highest_NQR_line_MHz": 4.39}}}, "ground_state": {"method": "r²SCAN", "program": "our DFT code", "energy_above_hull_meV_per_atom": 42, "magnetic_order": "antiferromagnetic", "kind_of_order_is_decided_in_this_method": false}, "notes_on_the_results": {"notes": ["By Löwdin's projections, Ge's p orbital along the axis of Vzz holds 0.93 electrons, and the two across it 1.09 each on average. These counts move charge from anions to cations, so they compare only between sites with like neighbours, and to about 0.03 electron. In our tests an imbalance of under 0.2 electron followed the gradient poorly.", "At Y, Ni and Rh, a coarser mesh of k-points may change the gradient by up to a quarter, or by 0.04 × 10²¹ V/m² where it is small.", "The remaining notes are on the crystal's structure and ground state.", "The magnetic order is undecided, since the lowest states are too close to rank with confidence. DFT often gives a metal weak moments that the real one lacks, so this one's may not be real."]}, "run_times": {"this_property": ["Our DFT code, r²SCAN single point with electric field gradients, 2 runs (10 atoms, spin-polarised): 70 s (1,152 k-points) and 1.8 min (2,312 k-points) on 16 vCPUs (AMD EPYC).", "Our DFT code, r²SCAN single point (10 atoms, 576 k-points, spin-polarised): 51 s on 16 vCPUs (AMD EPYC).", "Together these used 60 vCPU-minutes."]}}